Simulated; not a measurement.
{"formula": "Bi4MnS7", "space_group": "C2/m", "property": "orbital make-up of the electronic states", "method": {"name": "r²SCAN, with Löwdin's projections of the states", "program": "our DFT code", "known_error": "In our tests on 61 crystals, our DFT code and VASP agreed within 0.05 eV on a centre and 1 point on a share nine times in ten, but another choice of orbitals often changes a share by 10 to 60% of itself, and typically moves a centre by 0.1 eV, or by 0.3 for an early metal's d and 0.7 for a metal's p."}, "notes": ["Our DFT code projects the states on free atoms' orbitals, made orthogonal by Löwdin's method, and our own script averages over energy, so counts and shares are approximate.", "A shell's centre is the mean energy of the middle 80% of its filled states, over all its element's atoms, and its marks are the means around their 10% and 90% points. Its count includes its share of the bonds, so a formally empty shell has one too.", "Energies are from the valence-band top, and states are counted down to −12 eV, or −17 for Bi 6s, Bi 6p and S 3p. A shell may have gaps between its marks, so its centre is a mean and needn't be a level. Weight in a distant band can pull a mark far out, and the centre too.", "The shares of the highest filled and the lowest empty state are means over any states that are degenerate with them. Those within 0.3 eV can differ, since a flatter band nearby can outweigh that state.", "The rest of the states lies in shells that aren't named, such as most elements' outer s, or in no orbital, as between the atoms. Most metals' empty p shells aren't projected on, so their neighbours' counts and shares take in part of that weight.", "These states are calculated without spin–orbit coupling, which would split Bi 6p, and could mix or swap the make-up of the band edges.", "The remaining notes are on the crystal's structure and ground state.", "A non-collinear magnetic order, of which none was calculated, may be lower.", "The ground state's two gaps alone don't show whether spin–orbit coupling has inverted the bands.", "Without spin–orbit coupling, the gap in r²SCAN of a compound of Pb, Bi or Po can be far wider than the real one, as it is in PbTe and Bi₂Te₃.", "With spin–orbit coupling a gap in r²SCAN is usually too narrow, unless the bands are inverted, so it needn't be nearer the real one than the gap without.", "r²SCAN can choose the wrong magnetic order, or give one to a crystal that really has none."], "values": {"filled_shells": {"Bi 6s": {"electrons_per_atom": 1.9, "centre_eV": -10.43, "lower_mark_eV": -14.0, "upper_mark_eV": -3.7}, "Bi 6p": {"electrons_per_atom": 2.2, "centre_eV": null, "lower_mark_eV": null, "upper_mark_eV": -2.1}, "Mn 3d": {"electrons_per_atom": 5.3, "centre_eV": -2.89, "lower_mark_eV": -4.2, "upper_mark_eV": -1.1}, "S 3p": {"electrons_per_atom": 4.7, "centre_eV": -2.71, "lower_mark_eV": -5.3, "upper_mark_eV": -1.0}}, "shares_within_0.3_eV_of_the_valence_band_top_percent": {"S 3p": 63, "Mn 3d": 25, "Bi 6s": 4, "Bi 6p": 4, "the rest": 4}, "shares_within_0.3_eV_of_the_conduction_band_bottom_percent": {"Bi 6p": 69, "S 3p": 8, "Mn 3d": 1, "Bi 6s": 1, "the rest": 21}, "shares_of_the_highest_filled_state_percent": {"S 3p": 68, "Mn 3d": 24, "Bi 6s": 3, "Bi 6p": 2, "the rest": 3}, "shares_of_the_lowest_empty_state_percent": {"Bi 6p": 72, "S 3p": 3, "Mn 3d": 1, "Bi 6s": 1, "the rest": 23}}, "structure": {"cell": {"a": 12.922, "b": 3.978, "c": 11.991, "beta": 104.76}, "sites": [["Bi", "4i", 0.1204, 0, 0.4257], ["Bi", "4i", 0.3198, 0, 0.1595], ["Mn", "2a", 0, 0, 0], ["S", "2d", 0, 0.5, 0.5], ["S", "4i", 0.0317, 0, 0.8051], ["S", "4i", 0.2566, 0, 0.6403], ["S", "4i", 0.3516, 0, 0.9524]], "relaxed_in": "r²SCAN", "starting_structure": "a measured one from the Crystallography Open Database"}, "ground_state": {"method": "r²SCAN", "program": "our DFT code", "energy_above_hull_meV_per_atom": 7, "magnetic_order": "antiferromagnetic"}, "notes_on_the_results": {"notes": ["Part of Bi 6p lies far down, among the s bands, which pull its lower mark down to −12.6 eV, and can pull its centre too, which comes out at −4.66 eV, so neither is given as a value."]}, "run_times": {"this_property": ["Our DFT code, r²SCAN single point with density of states (24 atoms, 48 k-points, 360-point k-mesh for the density of states, spin-polarised): 82 s on 16 vCPUs (AMD EPYC)."]}}